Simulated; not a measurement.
{"formula": "LaFe2P2", "space_group": "I4/mmm", "property": "Bader charges", "method": {"name": "r²SCAN, with Bader's analysis of the density", "program": "our DFT code", "known_error": "In our tests on over 100 crystals, our DFT code's and VASP's mean charges of an element differed by 0.01 e in the median, and by about 0.3 e at most, in perchlorates, where our DFT code's match a calculation with all the electrons."}, "notes": ["A Bader charge is not an oxidation state: in a salt it's usually smaller, and in an alloy it also counts how the atoms share the space.", "Our own script averages the atoms' charges, and gives any maximum of the density on a bond between two like atoms of a non-metal or metalloid to those atoms.", "Electrons between the atoms, as in an electride, count as an atom's unless the density has a maximum there.", "The remaining notes are on the crystal's structure and ground state.", "r²SCAN puts the magnetic metals Cr, Fe and Co too low in energy beside many of their compounds, so one that has been made can seem unstable, most of all where that element is among its competing phases.", "In square sheets of Fe in tetrahedra, r²SCAN gives moments that are too large, and often a gap. Real crystals with such sheets are mostly metals, with smaller moments or, as in FeSe and LiFeAs, no magnetic order.", "r²SCAN can give a metal moments that are too large, or that the real one lacks, and can choose the wrong order."], "caution": "The crystal's structure or ground state is in some doubt; see the notes after the results.", "values": {"mean_charges_e": {"La": 1.53, "Fe": 0.44, "P": -1.2}, "mean_basin_volumes_Å3": {"La": 21.5, "Fe": 11.4, "P": 20.1}}, "structure": {"cell": {"a": 3.807, "c": 11.661}, "sites": [["La", "2a", 0, 0, 0], ["Fe", "4d", 0, 0.5, 0.25], ["P", "4e", 0, 0, 0.3578]], "relaxed_in": "r²SCAN", "starting_structure": "a calculated one from the Materials Project"}, "ground_state": {"method": "r²SCAN", "program": "our DFT code", "energy_above_hull_meV_per_atom": 7, "magnetic_order": "antiferromagnetic"}, "notes_on_the_results": {"notes": ["The remaining notes are on the crystal's structure and ground state.", "In its magnetic order, a distortion strains the crystal by up to 1.5%, which is averaged out in the structure that is given."]}, "run_times": {"this_property": ["Our DFT code, r²SCAN single point with Bader charges (10 atoms, 600 k-points, spin-polarised): 22 s on 16 vCPUs (AMD EPYC)."]}}